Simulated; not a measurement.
{"formula": "La2MnRh3Sb4", "space_group": "P-4m2", "property": "Bader charges", "method": {"name": "r²SCAN, with Bader's analysis of the density", "program": "our DFT code", "known_error": "In our tests on over 100 crystals, our DFT code's and VASP's mean charges of an element differed by 0.01 e in the median, and by about 0.3 e at most, in perchlorates, where our DFT code's match a calculation with all the electrons."}, "notes": ["Sites are numbered by element in the order of the structure's list, and are given only where an element's atoms differ by 0.05 e or more.", "A Bader charge is not an oxidation state: in a salt it's usually smaller, and in an alloy it also counts how the atoms share the space.", "Our own script averages the atoms' charges, and gives any maximum of the density on a bond between two like atoms of a non-metal or metalloid to those atoms.", "Electrons between the atoms, as in an electride, count as an atom's unless the density has a maximum there.", "The values leave out spin–orbit coupling.", "The remaining notes are on the crystal's structure and ground state.", "r²SCAN can give a metal moments that are too large, or that the real one lacks, and can choose the wrong order."], "structure": {"cell": {"a": 4.56, "c": 10.695}, "sites": [["La", "2g", 0, 0.5, 0.2535], ["Mn", "1a", 0, 0, 0], ["Rh", "1b", 0.5, 0.5, 0], ["Rh", "2g", 0, 0.5, 0.6183], ["Sb", "1c", 0.5, 0.5, 0.5], ["Sb", "1d", 0, 0, 0.5], ["Sb", "2g", 0, 0.5, 0.8633]], "relaxed_in": "r²SCAN", "starting_structure": "a calculated one from the Alexandria database"}, "values": {"mean_charges_e": {"La": 1.57, "Mn": 0.57, "Rh": -0.91, "Sb": -0.25}, "charges_of_unlike_sites_e": {"Rh1": -0.82, "Rh2": -0.96, "Sb1": 0.11, "Sb2": 0.1, "Sb3": -0.6}, "mean_basin_volumes_Å3": {"La": 22.9, "Mn": 14.9, "Rh": 21.6, "Sb": 24.2}}, "ground_state": {"method": "r²SCAN", "program": "our DFT code", "energy_above_hull_meV_per_atom": 47, "magnetic_order": "ferromagnetic"}, "repeats": [{"of": "Bader's analysis", "report": ["The program critic2 divided VASP's r²SCAN density of our DFT code's structure among the atoms by Bader's method.", "Bader charges, in e, as each element's mean: La +1.57, Mn +0.56, Rh −0.93 and Sb −0.23.", "Where an element's atoms differ, their charges by site are: Rh1 −0.84, Rh2 −0.97, Sb1 +0.12, Sb2 +0.12 and Sb3 −0.58."]}], "run_times": {"this_property": ["Our DFT code, r²SCAN single point with Bader charges (10 atoms, 512 k-points, spin-polarised): 46 s on 16 vCPUs (AMD EPYC)."]}}